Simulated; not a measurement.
{"material": "monolayer ZrS₃ on TiS₂", "family": "contacts to monolayer semiconductors", "design": {"channel": "ZrS3", "contact": "TiS2", "face": null}, "system": "monolayer ZrS₃ on TiS₂", "channel": "ZrS₃", "contact": "TiS₂", "contact_structure": "1T", "contact_face": "(0001)", "method": "One unstrained sheet on a slab of the contact, relaxed in r²SCAN+rVV10 by our DFT code, with 0.1 eV of Gaussian smearing, from a structure that the learned potential PET-MAD had chosen and relaxed. The free sheet's HSE06 band edges, with spin–orbit shifts from r²SCAN in VASP, are placed by the electrostatic potential at the sheet's innermost atoms. The values are the cells' weighted mean.", "check_against_measurements": {"summary": "Against published spectra of 18 monolayers on clean conductors (such as those of Bruix et al.), hole barriers were 0.20 eV off (root mean square, and 0.64 at worst), and the change from one channel to another 0.13 eV off, while three monolayer transistors' electron barriers (Xing et al. and Liu et al.) were 0.16 to 0.63 eV under the calculated ones. The change from one contact to another is much less sure: in those spectra it was 0.23 eV off, no better than predicting no change (0.20), and in devices, mostly of thicker flakes that were calculated as one sheet, it was 0.34 eV off against 0.42, a gain that rests on one laboratory's series, with only 5 of 14 large calculated changes measured at half their size or more. One more measured contact gave no result, as its relaxation didn't settle. A later comparison, with one spectrum each of MoSSe, WSSe, PtTe₂, phosphorene, arsenene and PbI₂ (such as that of Sakano et al.), was worse: their hole barriers were 0.38 eV off (0.73 for phosphorene), and a change of channel 0.41 eV, against 0.73 for predicting none. Beyond those, only the dichalcogenides of Mo and W, PtSe₂, InSe and GaSe were compared. The other properties, the metallic compounds and most of the other contacts weren't.", "properties": {"electron barrier": {"bar": "missed, with an error of 0.23 eV in a change of contact in spectra, against 0.20 for predicting no change, though it met the bar in devices and, over all the spectra, for a change of channel", "least_change_taken_as_resolved": "0.45 eV"}, "hole barrier": {"bar": "missed, with an error of 0.23 eV in a change of contact in spectra, against 0.20 for predicting no change, though it met the bar in devices and, over all the spectra, for a change of channel", "least_change_taken_as_resolved": "0.45 eV"}}, "failed": {"a barrier's change between two contacts, against spectra": "an error in a change of 0.23 eV, against a bar of 0.40 and 0.20 for predicting no change, though it beat that against devices"}}, "limits": "This is an ideal, clean and static contact to an undoped sheet, unlike a metal that is evaporated straight onto one. The free sheet's edges are moved rigidly, which leaves out the contact's screening of the gap and the mixing of their states. Barriers read from transistors can be far lower. Only pure Fe, Co and Ni have spin, and no charge density wave is looked for, though a contact's free top layer can relax into one. The sheet can shift one thin slab's work function by up to about 0.3 eV.", "definitions": "The electron barrier is the sheet's conduction edge less the Fermi level, and the hole barrier the Fermi level less its valence edge. The spacing is between the two facing planes of atoms. The work of separation parts the two without letting either relax.", "free_sheet": {"structure": "ZrSe₃ type", "lattice_A": [3.635, 5.155], "ionisation_energy_eV": 6.634, "electron_affinity_eV": 4.61}, "values": {"electron_barrier_eV": 1.151, "hole_barrier_eV": 0.873, "work_function_of_slab_underside_eV": 5.969, "vacuum_level_change_on_adding_sheet_eV": -0.212, "rigid_work_of_separation_J_per_m2": 0.274, "spacing_between_outer_planes_A": 3.262}, "cells": [{"contact_thickness": "2 layers", "contact_strains": [0.0168, -0.0149], "area_A2": 131.15, "weight": 1, "values": {"electron_barrier_eV": 1.151, "hole_barrier_eV": 0.873, "work_function_of_slab_underside_eV": 5.969, "vacuum_level_change_on_adding_sheet_eV": -0.212, "rigid_work_of_separation_J_per_m2": 0.274, "spacing_between_outer_planes_A": 3.262}, "largest_force_eV_per_A": 0.023, "structure_from_learned_potential": {"cell_A": [[-7.269, 5.155, 0.0], [-10.904, -10.31, 0.0], [0.0, 0.0, 32.057]], "symbols": ["Zr", "Zr", "S", "S", "S", "S", "S", "S", "Zr", "Zr", "S", "S", "S", "S", "S", "S", "Zr", "Zr", "S", "S", "S", "S", "S", "S", "Zr", "Zr", "S", "S", "S", "S", "S", "S", "Zr", "Zr", "S", "S", "S", "S", "S", "S", "Zr", "Zr", "S", "S", "S", "S", "S", "S", "Zr", "Zr", "S", "S", "S", "S", "S", "S", "S", "S", "S", "S", "S", "S", "S", "S", "S", "S", "S", "S", "S", "Ti", "Ti", "Ti", "Ti", "Ti", "Ti", "Ti", "Ti", "Ti", "Ti", "Ti", "Ti", "Ti", "S", "S", "S", "S", "S", "S", "S", "S", "S", "S", "S", "S", "S", "S", "S", "S", "S", "S", "S", "S", "S", "S", "S", "S", "S", "S", "Ti", "Ti", "Ti", "Ti", "Ti", "Ti", "Ti", "Ti", "Ti", "Ti", "Ti", "Ti", "Ti", "S", "S", "S", "S", "S", "S", "S", "S", "S", "S", "S", "S", "S"], "positions_A": [[-26.346, -9.161, 23.462], [-24.535, -6.577, 20.687], [-26.337, -7.597, 19.094], [-24.534, -8.132, 25.044], [-26.365, -5.532, 19.12], [-24.531, -5.039, 25.053], [-26.35, -6.582, 22.55], [-24.528, -4.004, 21.61], [-22.714, -9.161, 23.468], [-20.898, -6.579, 20.695], [-22.698, -7.597, 19.107], [-20.901, -8.132, 25.05], [-22.732, -5.533, 19.132], [-20.891, -5.038, 25.055], [-22.715, -6.582, 22.558], [-20.892, -4.005, 21.612], [-22.71, -4.005, 23.481], [-20.889, -1.431, 20.69], [-22.692, -2.467, 19.123], [-20.892, -2.975, 25.057], [-22.726, -0.403, 19.123], [-20.887, 0.118, 25.045], [-22.705, -1.43, 22.56], [-20.89, 1.148, 21.596], [-19.079, -9.16, 23.476], [-17.258, -6.583, 20.697], [-19.058, -7.609, 19.119], [-17.264, -8.131, 25.056], [-19.096, -5.545, 19.133], [-17.252, -5.038, 25.051], [-19.076, -6.583, 22.562], [-17.256, -4.007, 21.606], [-19.072, -4.005, 23.478], [-17.256, -1.431, 20.678], [-19.062, -2.475, 19.115], [-17.254, -2.974, 25.052], [-19.087, -0.411, 19.102], [-17.257, 0.116, 25.041], [-19.068, -1.43, 22.552], [-17.257, 1.149, 21.59], [-15.436, -4.005, 23.47], [-13.626, -1.428, 20.674], [-15.432, -2.467, 19.1], [-13.62, -2.975, 25.044], [-15.451, -0.404, 19.096], [-13.628, 0.115, 25.043], [-15.438, -1.43, 22.545], [-13.624, 1.151, 21.593], [-11.803, -4.006, 23.463], [-9.995, -1.424, 20.678], [-11.8, -2.453, 19.091], [-9.99, -2.976, 25.042], [-11.82, -0.389, 19.103], [-9.995, 0.115, 25.048], [-11.809, -1.428, 22.545], [-9.99, 1.152, 21.602], [-9.704, -7.037, 15.763], [-13.062, -7.435, 15.762], [-4.95, -3.479, 15.75], [-8.304, -3.869, 15.75], [-11.657, -4.259, 15.752], [-15.011, -4.654, 15.753], [-0.189, 0.1, 15.754], [-3.541, -0.302, 15.757], [-6.897, -0.7, 15.757], [-10.254, -1.096, 15.759], [-13.614, -1.489, 15.762], [-5.515, 2.473, 15.756], [-8.866, 2.072, 15.75], [-9.877, -5.061, 14.342], [-13.229, -5.455, 14.346], [-5.114, -1.498, 14.344], [-8.472, -1.892, 14.339], [-11.829, -2.282, 14.34], [-15.185, -2.676, 14.342], [-11.27, -8.23, 14.346], [-3.721, 1.678, 14.349], [-7.075, 1.276, 14.342], [-10.431, 0.88, 14.34], [-6.52, -4.668, 14.342], [-16.58, -5.854, 14.345], [-1.759, -1.099, 14.343], [-11.455, -6.259, 12.936], [-14.807, -6.656, 12.938], [-6.696, -2.693, 12.933], [-10.053, -3.086, 12.933], [-13.41, -3.481, 12.936], [-16.764, -3.877, 12.938], [-1.945, 0.88, 12.939], [-5.297, 0.48, 12.937], [-8.654, 0.082, 12.932], [-12.012, -0.314, 12.931], [-8.1, -5.864, 12.933], [-7.256, 3.256, 12.936], [-3.341, -2.297, 12.934], [-9.506, -7.137, 9.823], [-12.861, -7.534, 9.823], [-4.753, -3.569, 9.823], [-8.108, -3.965, 9.823], [-11.463, -4.362, 9.823], [-14.818, -4.758, 9.823], [0.0, 0.0, 9.823], [-3.355, -0.396, 9.823], [-6.71, -0.793, 9.823], [-10.065, -1.19, 9.823], [-13.42, -1.586, 9.823], [-5.312, 2.379, 9.823], [-8.667, 1.983, 9.823], [-9.692, -5.155, 8.412], [-13.047, -5.551, 8.412], [-4.939, -1.586, 8.412], [-8.294, -1.983, 8.412], [-11.65, -2.379, 8.412], [-15.005, -2.776, 8.412], [-11.09, -8.327, 8.412], [-3.541, 1.586, 8.412], [-6.896, 1.19, 8.412], [-10.252, 0.793, 8.412], [-6.337, -4.758, 8.412], [-16.402, -5.948, 8.412], [-1.584, -1.19, 8.412], [-11.277, -6.344, 7.0], [-14.632, -6.741, 7.0], [-6.524, -2.776, 7.0], [-9.879, -3.172, 7.0], [-13.234, -3.569, 7.0], [-16.589, -3.965, 7.0], [-1.771, 0.793, 7.0], [-5.126, 0.396, 7.0], [-8.481, 0.0, 7.0], [-11.836, -0.396, 7.0], [-7.922, -5.948, 7.0], [-7.083, 3.172, 7.0], [-3.169, -2.379, 7.0]]}, "structure_after_dft": {"cell_A": [[-7.269, 5.155, 0.0], [-10.904, -10.31, 0.0], [0.0, 0.0, 32.057]], "symbols": ["Zr", "Zr", "S", "S", "S", "S", "S", "S", "Zr", "Zr", "S", "S", "S", "S", "S", "S", "Zr", "Zr", "S", "S", "S", "S", "S", "S", "Zr", "Zr", "S", "S", "S", "S", "S", "S", "Zr", "Zr", "S", "S", "S", "S", "S", "S", "Zr", "Zr", "S", "S", "S", "S", "S", "S", "Zr", "Zr", "S", "S", "S", "S", "S", "S", "S", "S", "S", "S", "S", "S", "S", "S", "S", "S", "S", "S", "S", "Ti", "Ti", "Ti", "Ti", "Ti", "Ti", "Ti", "Ti", "Ti", "Ti", "Ti", "Ti", "Ti", "S", "S", "S", "S", "S", "S", "S", "S", "S", "S", "S", "S", "S", "S", "S", "S", "S", "S", "S", "S", "S", "S", "S", "S", "S", "S", "Ti", "Ti", "Ti", "Ti", "Ti", "Ti", "Ti", "Ti", "Ti", "Ti", "Ti", "Ti", "Ti", "S", "S", "S", "S", "S", "S", "S", "S", "S", "S", "S", "S", "S"], "positions_A": [[-26.348, -9.155, 23.318], [-24.534, -6.572, 20.571], [-26.337, -7.601, 18.988], [-24.534, -8.122, 24.891], [-26.356, -5.531, 18.993], [-24.538, -5.041, 24.913], [-26.355, -6.577, 22.432], [-24.53, -4.0, 21.479], [-22.717, -9.158, 23.325], [-20.897, -6.574, 20.59], [-22.696, -7.597, 19.008], [-20.905, -8.125, 24.903], [-22.724, -5.527, 19.02], [-20.894, -5.037, 24.919], [-22.721, -6.577, 22.449], [-20.895, -4.001, 21.486], [-22.714, -4.002, 23.352], [-20.89, -1.428, 20.587], [-22.699, -2.471, 19.038], [-20.894, -2.965, 24.919], [-22.726, -0.401, 19.021], [-20.885, 0.124, 24.901], [-22.707, -1.424, 22.461], [-20.894, 1.153, 21.461], [-19.083, -9.158, 23.34], [-17.258, -6.578, 20.597], [-19.061, -7.608, 19.03], [-17.268, -8.124, 24.915], [-19.091, -5.538, 19.033], [-17.251, -5.032, 24.914], [-19.081, -6.578, 22.461], [-17.26, -4.002, 21.478], [-19.075, -4.0, 23.351], [-17.257, -1.43, 20.567], [-19.07, -2.483, 19.026], [-17.251, -2.96, 24.911], [-19.089, -0.413, 18.994], [-17.257, 0.121, 24.89], [-19.069, -1.424, 22.447], [-17.26, 1.153, 21.447], [-15.437, -3.998, 23.338], [-13.626, -1.426, 20.552], [-15.439, -2.48, 19.003], [-13.614, -2.959, 24.899], [-15.452, -0.41, 18.97], [-13.632, 0.116, 24.89], [-15.437, -1.423, 22.43], [-13.626, 1.154, 21.448], [-11.804, -3.999, 23.324], [-9.995, -1.421, 20.554], [-11.804, -2.462, 18.985], [-9.985, -2.963, 24.89], [-11.816, -0.392, 18.972], [-10.003, 0.112, 24.9], [-11.81, -1.422, 22.424], [-9.992, 1.155, 21.462], [-9.621, -7.073, 15.753], [-12.975, -7.47, 15.744], [-4.859, -3.513, 15.738], [-8.215, -3.907, 15.74], [-11.571, -4.299, 15.738], [-14.923, -4.696, 15.734], [-0.101, 0.059, 15.735], [-3.454, -0.342, 15.742], [-6.808, -0.739, 15.752], [-10.169, -1.132, 15.76], [-13.53, -1.524, 15.759], [-5.422, 2.44, 15.738], [-8.774, 2.04, 15.737], [-9.795, -5.09, 14.34], [-13.15, -5.484, 14.328], [-5.031, -1.528, 14.332], [-8.386, -1.922, 14.343], [-11.744, -2.316, 14.346], [-15.104, -2.71, 14.345], [-11.195, -8.263, 14.341], [-3.647, 1.645, 14.341], [-7.001, 1.244, 14.344], [-10.355, 0.847, 14.345], [-6.44, -4.7, 14.342], [-16.502, -5.883, 14.323], [-1.679, -1.129, 14.327], [-11.362, -6.298, 12.933], [-14.717, -6.697, 12.929], [-6.611, -2.732, 12.937], [-9.967, -3.122, 12.94], [-13.322, -3.513, 12.938], [-16.677, -3.911, 12.936], [-1.858, 0.842, 12.935], [-5.212, 0.439, 12.936], [-8.567, 0.04, 12.938], [-11.922, -0.355, 12.938], [-8.008, -5.903, 12.936], [-7.169, 3.212, 12.93], [-3.255, -2.34, 12.933], [-9.506, -7.137, 10.003], [-12.861, -7.534, 10.003], [-4.753, -3.569, 10.003], [-8.108, -3.965, 10.003], [-11.463, -4.362, 10.003], [-14.818, -4.758, 10.003], [0.0, 0.0, 10.003], [-3.355, -0.396, 10.003], [-6.71, -0.793, 10.003], [-10.065, -1.19, 10.003], [-13.42, -1.586, 10.003], [-5.312, 2.379, 10.003], [-8.667, 1.983, 10.003], [-9.692, -5.155, 8.6], [-13.047, -5.551, 8.6], [-4.939, -1.586, 8.6], [-8.294, -1.983, 8.6], [-11.65, -2.379, 8.6], [-15.005, -2.776, 8.6], [-11.09, -8.327, 8.6], [-3.541, 1.586, 8.6], [-6.896, 1.19, 8.6], [-10.252, 0.793, 8.6], [-6.337, -4.758, 8.6], [-16.402, -5.948, 8.6], [-1.584, -1.19, 8.6], [-11.277, -6.344, 7.193], [-14.632, -6.741, 7.193], [-6.524, -2.776, 7.193], [-9.879, -3.172, 7.193], [-13.234, -3.569, 7.193], [-16.589, -3.965, 7.193], [-1.771, 0.793, 7.193], [-5.126, 0.396, 7.193], [-8.481, 0.0, 7.193], [-11.836, -0.396, 7.193], [-7.922, -5.948, 7.193], [-7.083, 3.172, 7.193], [-3.169, -2.379, 7.193]]}}], "run_times": ["starting structure from the learned potential PET-MAD (134 atoms): 87 s on 16 vCPUs (AMD EPYC).", "r²SCAN+rVV10 relaxation in our DFT code (134 atoms): 356 s on 60 vCPUs (AMD EPYC).", "r²SCAN+rVV10 single point in our DFT code (134 atoms): 146 s on 60 vCPUs (AMD EPYC).", "r²SCAN+rVV10 single points on the whole and its two parts in our DFT code (134 atoms): 107 s on 60 vCPUs (Intel Xeon)."]}